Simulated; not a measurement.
{"formula": "K3Y2NpTe6", "space_group": "C2/m", "property": "electric field gradients and quadrupole couplings", "method": {"name": "r²SCAN+rVV10", "program": "dft", "known_error": "In our tests on 74 crystals, none a known magnet or with a U, 83 quadrupole couplings lay typically 10% from the measured ones, but small ones can be far off, and in four salts with nearly degenerate d orbitals Fe's Mössbauer splittings were mostly 1.6 to 3 times too large."}, "notes": ["The gradients are for atoms at rest. Vzz is the tensor's principal value of largest size. A coupling is the size of eQVzz/h, for the isotope's tabulated quadrupole moment Q (Stone, IAEA, INDC(NDS)-0833, 2021). A site's number counts its element's sites in the structure's order.", "Spin–orbit coupling is left out, which can move the gradients at and beside Np and Te. In our tests it moved some heavy elements' by next to nothing, and Bi's in Bi₂Se₃ by over half.", "The gradients are those of the magnetic state, whose order, uneven filling of the orbitals or slight distortion can give a site a gradient or an asymmetry that the structure's symmetry forbids. Where it makes a site's atoms differ, the largest is given. An NQR line leaves out the hyperfine field of that order, which would split it.", "The remaining notes are on the crystal's structure and ground state.", "A partly filled 5f shell has several states in r²SCAN, and a calculation can end in one that is up to 0.1 eV per atom above the lowest, with another gap and another ranking of the magnetic orders.", "The ground state's moments on neptunium are the spins alone, without the orbital moments that spin–orbit coupling brings. The real moments on neptunium, and their order, may be quite different, or they may vanish.", "With moments on an open 5f shell, the gap in r²SCAN+rVV10 was typically one to two thirds of HSE06's in our tests, both without spin–orbit coupling, which may narrow them.", "With spin–orbit coupling a gap in r²SCAN+rVV10 is usually too narrow, so it needn't be nearer the real one than the gap without.", "r²SCAN+rVV10 can choose the wrong magnetic order, or give one to a crystal that really has none."], "caution": "Some of these results are doubtful; see the notes after them.", "values": {"sites": {"K1": {"Vzz_1e21_V_per_m2": -0.87, "asymmetry": 0.14, "Vzz_axis": "at 38° to its shortest bond (to Te)", "isotope": "39K", "quadrupole_coupling_size_MHz": 1.27, "highest_NQR_line_MHz": 0.636}, "K2": {"Vzz_1e21_V_per_m2": -0.82, "asymmetry": 0.1, "Vzz_axis": "at 45° to its shortest bond (to Te)", "isotope": "39K", "quadrupole_coupling_size_MHz": 1.2, "highest_NQR_line_MHz": 0.599}, "Y": {"Vzz_1e21_V_per_m2": -0.088, "asymmetry": 0.55}, "Np": {"Vzz_1e21_V_per_m2": null}, "Te1": {"Vzz_1e21_V_per_m2": -2.58, "asymmetry": 0.29}, "Te2": {"Vzz_1e21_V_per_m2": -3.05, "asymmetry": 0.41}}}, "structure": {"cell": {"a": 7.815, "b": 13.497, "c": 8.502, "beta": 107.73}, "sites": [["K", "2a", 0, 0, 0], ["K", "4g", 0, 0.3352, 0], ["Y", "4h", 0, 0.1667, 0.5], ["Np", "2d", 0, 0.5, 0.5], ["Te", "4i", 0.2311, 0, 0.7129], ["Te", "8j", 0.2415, 0.3305, 0.7138]], "relaxed_in": "r²SCAN+rVV10", "starting_structure": "a calculated one from the Alexandria database"}, "ground_state": {"method": "r²SCAN+rVV10", "program": "dft", "energy_above_hull_meV_per_atom": 0, "magnetic_order": "ferromagnetic", "kind_of_order_is_decided_in_this_method": false}, "notes_on_the_results": {"notes": ["In 10²¹ V/m², Vzz comes out as −4.12 (asymmetry 0.92) at Np. That isn't given as a value, since the f shell may be partly filled, and this calculation can't be relied on for which of its orbitals are filled.", "Where the asymmetry is near 1, Vzz's sign and axis say little.", "The remaining notes are on the crystal's structure and ground state.", "The magnetic order is undecided, since the lowest states are too close to rank with confidence.", "The gap depends on the order: in r²SCAN+rVV10 and on the same k-points, another state, with opposed spins and no net moment, has a gap that is 0.20 eV wider."]}, "run_times": {"this_property": ["r²SCAN+rVV10 single point with electric field gradients (12 atoms, 120 k-points, spin-polarised): 86 s on 16 vCPUs (Intel Xeon)."]}}